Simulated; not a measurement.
{"formula": "HfFe4Au", "space_group": "F-43m", "property": "magnetocrystalline anisotropy and orbital moments", "method": {"name": "r²SCAN with spin–orbit coupling, by second variation with a local stand-in for r²SCAN's exchange–correlation kernel in the spins' response", "program": "dft", "known_error": "We haven't tested its orbital moments against measurements."}, "notes": ["Orbital moments are means over a site's atoms, within atomic spheres, in second variation, and positive where parallel to the atom's spin.", "The finest k-mesh has 432 points, with 58 empty bands and a smearing of 0.1 eV.", "The remaining notes are on the crystal's structure and ground state.", "r²SCAN puts the magnetic metals Cr, Fe and Co too low in energy beside many of their compounds, so one that has been made can seem unstable, most of all where that element is among its competing phases.", "r²SCAN can give a metal moments that are too large, or that the real one lacks, and can choose the wrong order."], "structure": {"cell": {"a": 6.943}, "sites": [["Hf", "4a", 0, 0, 0], ["Fe", "16e", 0.626, 0.626, 0.626], ["Au", "4c", 0.25, 0.25, 0.25]], "relaxed_in": "r²SCAN", "starting_structure": "a calculated one from the Alexandria database"}, "values": {"anisotropy_constant_MJ_per_m3": null, "spin_magnetisation_T": 1.28, "orbital_moments_μB": {"spins along a": {"Hf": -0.047, "Fe": 0.044, "Au": 0.047}}}, "ground_state": {"method": "r²SCAN", "program": "dft", "energy_above_hull_meV_per_atom": 65, "magnetic_order": "ferrimagnetic"}, "notes_on_the_results": {"notes": ["Spin–orbit coupling is added to the collinear state by second variation. In r²SCAN the spin moments within atomic spheres are Hf −0.50, Fe 2.61, Au 0.05 μB.", "The crystal and its order are cubic, so to second order in the coupling no direction is favoured. The fourth-order constant that is left isn't calculated. In a metal it is usually some hundredths of a MJ/m³, but can be much more where an atom has a large orbital moment."]}, "run_times": {"this_property": ["r²SCAN single point with force-theorem magnetic anisotropy (6 atoms, 432 k-points, spin-polarised): 42 s on 4 vCPUs (AMD EPYC)."]}}